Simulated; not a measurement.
{"material": "amorphous Nb₀.₉Hf₀.₁O₂.₄₅ on monolayer WS₂", "family": "amorphous insulators on monolayer channels", "design": {"channel": "WS2", "host": "Nb", "guest": "Hf", "share": 0.1, "nitrogen": 0}, "what": "one cell of amorphous Nb₀.₉Hf₀.₁O₂.₄₅", "formula": "Hf3Nb26O71", "method": "Quenched from the melt with the learned potential PET-MAD, which also gave the vibrations, and relaxed with its cell in r²SCAN (our DFT code). The gap with vibrations is from one snapshot, so its difference from the gap at rest is noisy. A gap is at Γ. It passes over one filled level for every 20 anions, and up to as many empty ones that are spread over fewer than ten atoms. Our DFT code is version 0.2.0, and VASP is version 6.6.1, in our patched build r10. PET-MAD gives forces in two ways, as the gradient of its energy and by a quicker direct prediction, which needn't agree with it. This cell was quenched with the gradient, and the glasses in the method's own check against measurements with the direct forces. The optical permittivity is from r²SCAN in VASP.", "check_against_measurements": {"summary": "This method failed its check, against 20 barriers for holes by photoemission on MoS₂ and WS₂ of one or more layers. A change of insulator was 1.31 eV off (root mean square), where 0.5 was allowed and predicting no change gives 1.28. The values were 1.0 eV off, and the worst, one each of TiO₂ and ZnO, 2.5 eV. Three changes of channel on silica were 0.95 eV off, against 0.57. Six conduction edges by internal photoemission were from 0.4 eV too low to 1.4 eV too high. These figures are from before hydrogen was tethered to the anions in the melt. The channel's gap, which the barrier for electrons subtracts, is unchecked, as are the density, the permittivity and the bonds.", "properties": {}}, "caveats": ["By our own rule, a cell is partly crystallised if its cations' strongest Bragg peak is over half a perfect crystal's. Glassy ones have 0.15 to 0.4 of it, and some lie between.", "The hybrid's gaps of these glasses can miss those of real films by about 2 eV either way. Silica's is 9.9 eV against a measured 8.9 (Afanas'ev and Stesmans, 2000)."], "quench_ps": 14.4, "partly_crystallised": false, "density_g_cm3": 4.398, "optical_permittivity_zz": 4.305, "gap_ev": {"r2scan": 3.437, "hse06": 4.443, "dielectric_dependent_pbe0": 5.047, "dielectric_dependent_pbe0_with_vibrations": 4.805}, "cations": {"Hf": {"anions_around": 6.0, "median_bond_angstrom": 2.084}, "Nb": {"anions_around": 5.308, "median_bond_angstrom": 1.952}}, "largest_force_left_ev_angstrom": 0.026, "structure_from_learned_potential": {"lattice_angstrom": [[11.641, 0.0, 0.0], [0.0, 11.641, 0.0], [0.0, 0.0, 11.641]], "sites_fractional": [["Hf", 0.2957, 0.6887, 0.6427], ["O", 0.9945, 0.6421, 0.1469], ["O", 0.7745, 0.5494, 0.2173], ["O", 0.3447, 0.3319, 0.5459], ["Nb", 0.0121, 0.8855, 0.2801], ["Nb", 0.4118, 0.6325, 0.3479], ["Nb", 0.0865, 0.1544, 0.6219], ["Nb", 0.8057, 0.7521, 0.6443], ["O", 0.0959, 0.4481, 0.1689], ["O", 0.4108, 0.8241, 0.6033], ["O", 0.5339, 0.1885, 0.8821], ["Nb", 0.4426, 0.8846, 0.1649], ["O", 0.1592, 0.4752, 0.4617], ["O", 0.5385, 0.9725, 0.7676], ["O", 0.3257, 0.9893, 0.1779], ["Nb", 0.5624, 0.3575, 0.903], ["Nb", 0.1819, 0.9201, 0.8218], ["O", 0.6426, 0.7863, 0.6348], ["Nb", 0.7255, 0.7745, 0.9039], ["O", 0.5852, 0.9234, 0.2352], ["O", 0.2094, 0.2929, 0.744], ["O", 0.3969, 0.7849, 0.2911], ["O", 0.3138, 0.1412, 0.9149], ["O", 0.6715, 0.303, 0.0354], ["O", 0.773, 0.6429, 0.798], ["Nb", 0.9297, 0.5036, 0.1997], ["O", 0.1177, 0.9986, 0.3361], ["O", 0.6062, 0.3971, 0.769], ["Nb", 0.8044, 0.0167, 0.4909], ["Nb", 0.9304, 0.3417, 0.9018], ["Hf", 0.0712, 0.2769, 0.1247], ["O", 0.7559, 0.7694, 0.2854], ["O", 0.9593, 0.5413, 0.3533], ["O", 0.2259, 0.5313, 0.6796], ["Nb", 0.4392, 0.641, 0.942], ["Nb", 0.8134, 0.2256, 0.6958], ["O", 0.9019, 0.4635, 1.0], ["Nb", 0.2095, 0.396, 0.6011], ["O", 0.0127, 0.7609, 0.3687], ["O", 0.0904, 0.3119, 0.9432], ["Nb", 0.0214, 0.7676, 0.0441], ["O", 0.9128, 0.2269, 0.0311], ["O", 0.962, 0.4599, 0.7847], ["O", 0.911, 0.3323, 0.2064], ["O", 0.4284, 0.7668, 0.059], ["O", 0.1508, 0.2423, 0.2798], ["Nb", 0.7726, 0.2368, 0.1369], ["O", 0.5719, 0.7371, 0.8929], ["O", 0.1309, 0.051, 0.7486], ["O", 0.7757, 0.8681, 0.7934], ["O", 0.7777, 0.1629, 0.4305], ["O", 0.5353, 0.5145, 0.9694], ["Nb", 0.5386, 0.9122, 0.6174], ["O", 0.7749, 0.3245, 0.5797], ["O", 0.0771, 0.8867, 0.9386], ["Nb", 0.4587, 0.0467, 0.8935], ["Nb", 0.7447, 0.9069, 0.1979], ["O", 0.9731, 0.0832, 0.5438], ["O", 0.9598, 0.6988, 0.7076], ["O", 0.8655, 0.8793, 0.5759], ["O", 0.3776, 0.6127, 0.4984], ["O", 0.3075, 0.5774, 0.0258], ["O", 0.9675, 0.2198, 0.7447], ["O", 0.762, 0.0848, 0.6546], ["O", 0.6991, 0.4661, 0.419], ["O", 0.8726, 0.7175, 0.9704], ["Nb", 0.7314, 0.619, 0.363], ["O", 0.7571, 0.0797, 0.1587], ["Nb", 0.3846, 0.1769, 0.4895], ["Hf", 0.2667, 0.483, 0.1539], ["O", 0.3916, 0.3697, 0.8829], ["Nb", 0.2109, 0.0978, 0.2493], ["O", 0.232, 0.1313, 0.5457], ["Nb", 0.94, 0.6113, 0.8381], ["O", 0.377, 0.6548, 0.7989], ["O", 0.2277, 0.6179, 0.2866], ["O", 0.1346, 0.1116, 0.1101], ["Nb", 0.2594, 0.2869, 0.9012], ["O", 0.0704, 0.6561, 0.9269], ["O", 0.3319, 0.9302, 0.8701], ["O", 0.5048, 0.9899, 0.028], ["O", 0.4065, 0.4992, 0.2568], ["O", 0.6567, 0.9593, 0.4937], ["O", 0.1886, 0.8021, 0.7207], ["O", 0.1174, 0.8303, 0.1642], ["O", 0.782, 0.2862, 0.8428], ["O", 0.4598, 0.0558, 0.5583], ["O", 0.7973, 0.6606, 0.5096], ["Nb", 0.686, 0.3045, 0.432], ["O", 0.5749, 0.65, 0.362], ["O", 0.3543, 0.1465, 0.3389], ["Nb", 0.1125, 0.6145, 0.3991], ["O", 0.1673, 0.6983, 0.5184], ["O", 0.7105, 0.8567, 0.0505], ["O", 0.8649, 0.9614, 0.3391], ["O", 0.6932, 0.2897, 0.2696], ["O", 0.9128, 0.8743, 0.1405], ["O", 0.0738, 0.307, 0.5686], ["O", 0.5405, 0.2589, 0.467], ["O", 0.2564, 0.3282, 0.0745]]}, "structure_after_r2scan": {"lattice_angstrom": [[11.38, 0.048, -0.002], [0.048, 11.673, -0.158], [-0.002, -0.158, 11.619]], "sites_fractional": [["Hf", 0.2929, 0.6881, 0.6396], ["O", 0.9975, 0.6413, 0.1429], ["O", 0.7658, 0.5411, 0.2081], ["O", 0.3407, 0.3379, 0.5543], ["Nb", 0.0174, 0.8885, 0.2828], ["Nb", 0.4236, 0.6304, 0.3503], ["Nb", 0.0847, 0.1688, 0.6396], ["Nb", 0.8167, 0.7621, 0.6417], ["O", 0.0968, 0.4485, 0.1754], ["O", 0.4086, 0.827, 0.602], ["O", 0.5362, 0.1807, 0.8814], ["Nb", 0.4415, 0.8761, 0.1648], ["O", 0.1477, 0.4676, 0.4569], ["O", 0.5414, 0.9605, 0.7766], ["O", 0.3229, 0.9835, 0.18], ["Nb", 0.5754, 0.3442, 0.8727], ["Nb", 0.1786, 0.9225, 0.8243], ["O", 0.6481, 0.7939, 0.6334], ["Nb", 0.7308, 0.7811, 0.8988], ["O", 0.5864, 0.9153, 0.2391], ["O", 0.2019, 0.2866, 0.7437], ["O", 0.3976, 0.7783, 0.2894], ["O", 0.3115, 0.1381, 0.9135], ["O", 0.674, 0.293, 0.0334], ["O", 0.7796, 0.6514, 0.787], ["Nb", 0.9233, 0.5003, 0.179], ["O", 0.1169, 0.0056, 0.3463], ["O", 0.5803, 0.358, 0.7265], ["Nb", 0.794, 0.0224, 0.4899], ["Nb", 0.9244, 0.3359, 0.9033], ["Hf", 0.0765, 0.2748, 0.1272], ["O", 0.7654, 0.764, 0.2827], ["O", 0.9396, 0.5569, 0.346], ["O", 0.2109, 0.5355, 0.6804], ["Nb", 0.4485, 0.6317, 0.9315], ["Nb", 0.8123, 0.2185, 0.6861], ["O", 0.8948, 0.46, 0.0129], ["Nb", 0.1964, 0.4013, 0.599], ["O", 0.0201, 0.7669, 0.3695], ["O", 0.09, 0.3183, 0.9491], ["Nb", 0.0295, 0.7665, 0.0467], ["O", 0.9118, 0.2246, 0.0276], ["O", 0.961, 0.4617, 0.7958], ["O", 0.9124, 0.3304, 0.208], ["O", 0.4336, 0.7589, 0.0554], ["O", 0.1636, 0.2477, 0.2822], ["Nb", 0.7704, 0.2344, 0.1378], ["O", 0.576, 0.7363, 0.8886], ["O", 0.1302, 0.0536, 0.7511], ["O", 0.7876, 0.8765, 0.7947], ["O", 0.7719, 0.1625, 0.4212], ["O", 0.5555, 0.5071, 0.9316], ["Nb", 0.5379, 0.9148, 0.6196], ["O", 0.7832, 0.3217, 0.5767], ["O", 0.0722, 0.8871, 0.9389], ["Nb", 0.4599, 0.0397, 0.8994], ["Nb", 0.7472, 0.9105, 0.1972], ["O", 0.9376, 0.1164, 0.5791], ["O", 0.9724, 0.7025, 0.7014], ["O", 0.869, 0.8929, 0.573], ["O", 0.3802, 0.6117, 0.4998], ["O", 0.3235, 0.5654, 0.0244], ["O", 0.9632, 0.2224, 0.7725], ["O", 0.7264, 0.0921, 0.6514], ["O", 0.7053, 0.4684, 0.4202], ["O", 0.8783, 0.717, 0.9644], ["Nb", 0.7525, 0.6217, 0.3576], ["O", 0.7572, 0.0748, 0.161], ["Nb", 0.3889, 0.1841, 0.5006], ["Hf", 0.2738, 0.4811, 0.1554], ["O", 0.396, 0.3618, 0.8823], ["Nb", 0.2145, 0.098, 0.2573], ["O", 0.2164, 0.1468, 0.5464], ["Nb", 0.9493, 0.618, 0.8307], ["O", 0.377, 0.6494, 0.7932], ["O", 0.2283, 0.612, 0.2877], ["O", 0.1293, 0.107, 0.1193], ["Nb", 0.2607, 0.285, 0.9005], ["O", 0.0822, 0.6573, 0.9245], ["O", 0.3303, 0.9249, 0.8781], ["O", 0.5064, 0.9879, 0.0351], ["O", 0.4168, 0.4964, 0.2571], ["O", 0.6458, 0.9609, 0.486], ["O", 0.1875, 0.807, 0.7181], ["O", 0.1273, 0.8296, 0.1664], ["O", 0.7686, 0.3004, 0.8327], ["O", 0.4526, 0.0681, 0.5845], ["O", 0.8098, 0.6667, 0.511], ["Nb", 0.6858, 0.3125, 0.4296], ["O", 0.5858, 0.649, 0.3677], ["O", 0.3595, 0.1346, 0.3529], ["Nb", 0.1039, 0.6086, 0.3932], ["O", 0.1582, 0.6874, 0.5187], ["O", 0.7144, 0.8581, 0.0488], ["O", 0.8632, 0.9609, 0.3404], ["O", 0.6859, 0.2926, 0.2674], ["O", 0.918, 0.8734, 0.1419], ["O", 0.0515, 0.3203, 0.5893], ["O", 0.5374, 0.2645, 0.4677], ["O", 0.2604, 0.3237, 0.0774]]}, "run_times": ["r²SCAN and HSE06 on the channel in our DFT code, 2 runs (3 to 12 atoms): 22 to 28 s each on 16 vCPUs (AMD EPYC, Intel Xeon).", "melt and quench of the film with PET-MAD, 16 runs (119 atoms): 1,902 to 2,332 s each on 4 vCPUs (AMD EPYC).", "relaxation of the sheet on the film with PET-MAD and D3, 16 runs (155 atoms): 352 to 698 s each on 4 vCPUs (AMD EPYC).", "r²SCAN+rVV10 relaxation of the stack in our DFT code, 16 runs (155 atoms): 66 to 136 s each on 16 vCPUs (AMD EPYC).", "melt, quench and vibrations of the glass with PET-MAD, on its energy's gradient, 6 runs (100 atoms): 2,597 to 3,628 s each on 4 vCPUs (AMD EPYC, Intel Xeon).", "r²SCAN relaxation of the glass in our DFT code, 6 runs (100 atoms): 145 to 1,783 s each on 16 vCPUs (AMD EPYC, Intel Xeon).", "levels of the glass in our DFT code, once with HSE06 and twice with dielectric-dependent PBE0, 6 runs (100 atoms): 257 to 800 s each on 16 vCPUs (AMD EPYC, Intel Xeon)."]}